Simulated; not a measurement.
{"formula": "IrBr2Cl6", "space_group": "C2/c", "property": "magnetic ground state among collinear orders", "method": {"name": "r²SCAN+rVV10", "program": "The DFT code, and the DFT code for spin–orbit coupling, in r²SCAN's locally collinear form", "known_error": "On insulators without a U in our tests, it told rightly whether a magnet has a net moment or is an antiferromagnet in 124 of 135, missed measured ordered moments by 0.4 μB on average, and gave an order to 9 of 22 that really have none. Its competing phases and elements may have used any of our builds. Put on one zero, their energies agreed within 0.13 meV per atom in nine of ten, but about one magnetic run in fifty ended in another state."}, "notes": ["The moments are spins alone, and a site's is that within a sphere whose radius is about 0.4 of its atom's shortest bond. That holds only a third to three quarters of a 4d or 5d ion's spin.", "A label such as Cl1 counts that element's sites, in the structure's order.", "The values with spin–orbit coupling rest on a further run, with no atom moved and the spins started along c. All the others leave it out.", "Without a U, the gap in r²SCAN+rVV10 of a compound with moments on an open d shell can be several times too narrow.", "The magnetic orders were compared without spin–orbit coupling, which is strong on Ir, and can change which is lowest."], "caution": "Some of these results are doubtful; see the notes after them.", "values": {"magnetic_order": "antiferromagnetic", "kind_of_order_is_decided_in_this_method": false, "net_moment_μB_per_formula_unit": 0.0, "site_moments_μB": {"Ir": [0.46, -0.46], "Cl1": [0.03, -0.03], "Cl2": [0.11, -0.11]}, "with_spin_orbit": {"sizes_of_spin_moments_μB": {"Ir": 0.33}}, "without_it_on_the_same_k_points": {"sizes_of_spin_moments_μB": {"Ir": 0.46}}, "list_of_orders": [{"order": "the ground state's order (spins opposed in half of the Ir–Ir pairs at 3.68 Å and none at 7.83 Å)", "energy_meV_per_magnetic_atom": -0.2}, {"order": "spins opposed in half of the Ir–Ir pairs at 3.68 Å and half at 7.83 Å", "energy_meV_per_magnetic_atom": -0.2}, {"order": "spins opposed in half of the Ir–Ir pairs at 3.68 Å and all at 7.83 Å", "energy_meV_per_magnetic_atom": -0.1}, {"order": "spins opposed in all of the Ir–Ir pairs at 3.68 Å and none at 7.83 Å", "energy_meV_per_magnetic_atom": -0.1}, {"order": "parallel spins", "energy_meV_per_magnetic_atom": 0}]}, "structure": {"cell": {"a": 12.55, "b": 11.724, "c": 6.524, "beta": 98.55}, "sites": [["Ir", "4e", 0, 0.0725, 0.25], ["Br", "8f", 0.1398, 0.4998, 0.6703], ["Cl", "8f", 0.0964, 0.0723, 0.9601], ["Cl", "8f", 0.1134, 0.2025, 0.4191], ["Cl", "8f", 0.1367, 0.3525, 0.9168]], "relaxed_in": "r²SCAN+rVV10", "starting_structure": "a calculated one from the Alexandria database"}, "ground_state": {"method": "r²SCAN+rVV10", "program": "The DFT code, and the DFT code for spin–orbit coupling, in r²SCAN's locally collinear form", "energy_above_hull_meV_per_atom": 54}, "notes_on_the_results": {"notes": ["By their coarse meshes of k-points, the list's energies can be several meV off.", "The lowest orders that were compared lie within 1 meV per magnetic atom of each other, so in this method the crystal would order only below about 10 K, if at all, unless other pairs of spins couple more strongly.", "Started from a learned potential's guess instead, DFT relaxes the crystal into another form, with space group C2/c and 27.09 Å³ per atom, which is 11 meV per atom lower, and which the energy above the hull doesn't count. That form is antiferromagnetic, with moments of up to 0.36 μB within atomic spheres.", "The magnetic order is undecided, since the lowest states are too close to rank with confidence. One of them has a net moment of 1.0 μB per formula unit, and the values are for another. Spins are opposed in half of the Ir–Ir pairs at 3.68 Å. The spins form (1 1 −1) layers 1.9 to 3.5 Å apart, two up and two down.", "This is the lowest state found from 15 collinear starts. The list's distances and energies, per Ir, are from rougher runs with fewer k-points, on the structure relaxed from parallel spins. With the two compared states relaxed and with the full k-points, this state lies 0.3 meV per Ir below parallel spins. The list leaves out further states, from 0.0 up.", "The two runs' gaps are 0.15 eV with the coupling and 0.19 eV without it. The gap with the coupling is given as it stands, so its difference from the ground state's own gap includes the change of PAW data. The spins' common axis was held where it started, and another may be lower in energy.", "With spin–orbit coupling, Ir's spin density can point many ways within each atom, and r²SCAN has no unique form for that. The run with it takes the locally collinear form, which follows the spin's direction at each point. The gap and Ir's spin can depend strongly on that choice, and on the code. The projected form, which is the DFT code's default and takes only the spin along one axis, tends to give narrower gaps, and the multicollinear form wider ones. None is known to be the most accurate.", "The integral of the spin density's size, whatever its direction, is 1.04 μB per formula unit with the coupling and 1.07 without it."]}}